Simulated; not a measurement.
{"title": "HF breaking the C–Si back bond of (*Si)₃CF, on 4H-SiC(000-1), with one F on each top C atom", "sort": "cleavage of a back bond", "process": "chemical etching, by neutral molecules or atoms in a vacuum, with no ions, light or solvent", "equation": "(*Si)₃CF + HF(g) → (*Si)₂CHF + *SiF", "notation": "A star marks an atom that is bound to the rest of the solid, a dot a dangling bond, and (g) one molecule or atom in the gas.", "surface": "4H-SiC(000-1), with one F on each top C atom. It was made from the H-ended face, with F in place of each H.", "molecules": ["HF, hydrogen fluoride"], "series": [{"series": "A molecule breaks one of a surface atom's bonds (the etchant: HF; the proton's relay: none; the atom's end groups: F; the atom's bonds to the solid: 3; the kind of bond: one to the solid)", "what_changes": "the surface and its site, and where an atom has unlike bonds the one that breaks", "here": "4H-SiC(000-1), with one F on each top C atom; site 1; (*Si)₃CF; bond to *Si (a back bond), with H going to the reacting atom"}, {"series": "A molecule breaks one of a surface atom's bonds (the etchant: HF; the proton's relay: none; the surface: 4H-SiC(000-1), with one F on each top C atom; the site: 1; the atom's end groups at first: F; the kind of bond: one to the solid; the earlier steps' gas: F₂)", "what_changes": "the number of earlier steps on that atom", "here": "0, (*Si)₃CF, bond to *Si (a back bond), with H going to the reacting atom"}], "method": {"slab": "The slab was cut from the bulk crystal, with 4 bilayers and an H-capped back. The lowest bilayer and its H are held. For this record DFT relaxed all but the 36 held atoms of the slab's 120 (Si₄₈C₄₈H₁₂F₁₂), in a periodic cell of 10.65 by 10.65 Å at 120° (0.98 nm²) that is 27.5 Å high. The cell's sides and the held atoms' places were set beforehand, with our DFT code, another plane-wave PAW code.", "dft": "Plane-wave PAW DFT in VASP 6.6.1, with a cutoff of 500 eV, the Γ point alone, Gaussian smearing of 0.01 eV and a dipole correction. Each gas is one molecule in a box, at the same cutoff. The PAW datasets are VASP's C_GW_new, F_GW_new, H_GW and Si, whose projectors are applied in real space on slabs. Structures were converged on r²SCAN+rVV10's own forces, to 0.03 eV/Å unless a doubt says otherwise, by our optimiser, in which a learned potential only chooses the next point. Each energy is then a single point from a fresh start, with its total moment held at a whole number. Where a closed shell on a slab had orbitals that polarise easily, or a narrow gap, a start with opposed moments was tried too, and a triplet if that won, if the gap was narrow or, in r²SCAN+rVV10, if one atom had filled and empty levels close together. A molecule with a small gap was tried at other total moments. Other methods began from r²SCAN+rVV10's moments, and on a slab kept an open shell's total. The lowest state is given, and that search can miss a lower one. The values in HSE06-D3(BJ), rev-vdW-DF2 and RPBE are such single points on r²SCAN+rVV10's structures, and not those methods' own minima or saddles. RPBE has no dispersion term, so can put a state that dispersion binds, as it does a large adsorbed molecule, far too high. Short launches in RPBE start each run, seed its spins, and print the charges of r²SCAN+rVV10's orbitals, which they then hold still. Their energies and forces, of which VASP can warn, aren't used. HSE06's exact exchange is on VASP's coarser grid (PRECFOCK = Fast), which by an estimate puts about 1% of such cases off by 0.02 to 0.05 eV, or over 10% of a small value.", "search": "Paths were searched with the potential PET-MAD (PET-MAD-S 1.6, learned from r²SCAN without spin), with D3(BJ) added. From 3 choices of reacting atoms it relaxed 97 poses with the bonds half made, tried to climb from 5 of them to saddles, and drove the bonds from 26 other starts, and found 5 paths, repeats included. 3 of the lowest paths were then tried in DFT. The record gives one that runs downhill from the gas if there is one, and otherwise the lowest, preferring those without side reactions. Each saddle has a negative curvature in DFT, and was followed down on both sides. A lower path, or another reaction altogether, may exist. Any barrier between the gas and the path's start wasn't searched for in DFT. Beside those counts, a second search from 23 new starts, with another learned potential, offered DFT one further path. The path that is given came from it. The lowest product was also sought by a second search, from new starts.", "clusters": "A value “on a cluster” is the slab's in HSE06-D3(BJ), plus the named method's less HSE06-D3(BJ)'s on C6H22F2Si6, which is cut from each structure around the reacting atoms, with H on its 21 cut bonds. A gas is its own cluster. Those runs are PySCF's, all-electron and scalar-relativistic (X2C), with density fitting and no counterpoise correction. The functionals are in x2c-TZVPPall with added diffuse functions, and the VV10 and rVV10 terms are evaluated on densities that were converged without them. Whatever the cluster leaves out, such as most of a molecule's binding by dispersion, stays the hybrid's. As a test of the cut, the change from r²SCAN+rVV10 to HSE06-D3(BJ) in the barrier differs by 0.14 eV between cluster and slab, or 5% of that value. In six steps of deposition, ωB97M-V's values on a cluster lay a mean 0.07 eV (6%) from its values on the whole slab in our DFT code, mostly binding more, and 0.19 eV (25%) for one adsorption.", "zero_point_terms": "They are harmonic, from the vibrations of 10 atoms at and around the reacting bonds, with all the others held. DFT's are from central differences of 0.03 Å, which soften the turning of an X–H, so that a free H₂'s or HF's reads up to about 200i cm⁻¹. "}, "known_errors": ["Where 17 saddles from the same search were set against experiments, mostly for small molecules on silicon and metals, r²SCAN+rVV10's energy from the gas was off by 0.38 eV on average (70% of their mean size), and too low in 16. Against seven measured activation energies of eliminations from silanes, halodisilanes and germanes in the gas, r²SCAN+rVV10 with zero-point terms was off by 0.18 eV on average (8%), and missed our mark on the changes between like reactions (0.28 eV off, or about 100% of their mean size). On those molecules ωB97M-V (7%) and CCSD(T) (5%) met our marks. The highest step of one atom's removal didn't predict the measured activation energies of eight whole etches of Si and SiO₂, and missed our mark. Three of those, all by halogens or their atoms, had a stage for which no path to a stable product was found, and the other five were off by 0.8 eV on average (about 80%). These checks, and any counts of repeated searches, are from calculations in our DFT code, another code. The quickest 26 of 28 steps that were searched afresh in both codes had the same sort of outcome, though in one a search found only a part of the path. Their r²SCAN+rVV10 barriers and other energies differed by a mean 0.018 eV (under 2%), and by at most 0.05 eV but for two reaction energies (0.13 and 0.28 eV), whose searches probably found different products. The other 2 weren't compared.", "In a random 44 steps with a whole barrier, a harder search from another seed moved that by a mean 0.04 eV (3%), and lowered no highest saddle by over 0.05 eV, but in two it found only a barrier 0.3 or 0.5 eV (5 or 48%) higher. Of eight with a partial or stray path, it lowered one by 1.05 eV (75% of those barriers' mean). Of 11 with no barrier, it gave a saddle in one. ", "Energies are electronic ones, extrapolated to no smearing, with no zero-point, thermal or entropy terms and no spin–orbit coupling. They hold for this slab and coverage, and the slab's size wasn't varied for this case."], "doubts": ["Some of these results are doubtful; see the notes after them."], "reacting_bonds": {"mechanism_searched": "The reacting C atom gains H, and the Si atom from which it parts gains F.", "site_and_mechanism": "directly", "bonds_to_form": ["C85–H122", "Si82–F121"], "bonds_to_break": ["H122–F121", "C85–Si82"]}, "outcome": "One saddle was found on the path.", "values": [{"quantity": "barrier, with further reactions", "definition": "The energy of the saddle less that of the path's start. It isn't that of the equation as written, since other bonds have changed too (in the saddle, C70–Si82 parted or parting).", "eV": {"r²SCAN+rVV10": 2.83, "HSE06-D3(BJ)": 3.22, "rev-vdW-DF2": 2.93, "RPBE": 3.52, "ωB97M-V on a cluster": 3.26}, "agreement": "The slab's 3 methods with dispersion span 0.39 eV, or 14% of r²SCAN+rVV10's value.", "zero_point_term_to_add_eV": {"r²SCAN+rVV10": -0.04}}, {"quantity": "saddle's energy from the gas, with further reactions", "definition": "The energy of the saddle less that of the reactants apart. It's negative where the saddle lies below the gas's level. It isn't that of the equation as written, since other bonds have changed too (in the saddle, C70–Si82 parted or parting).", "eV": {"r²SCAN+rVV10": 2.72, "HSE06-D3(BJ)": 3.14, "rev-vdW-DF2": 2.85, "RPBE": 3.56, "ωB97M-V on a cluster": 3.19}, "agreement": "The slab's 3 methods with dispersion agree on the sign, and span 0.42 eV, or 15% of r²SCAN+rVV10's value. RPBE, without dispersion, has the same sign as r²SCAN+rVV10.", "zero_point_term_to_add_eV": {"r²SCAN+rVV10": -0.02}}, {"quantity": "reverse barrier, with further reactions", "definition": "The energy of the saddle less that of the path's end. It isn't that of the equation as written, since other bonds have changed too (in the saddle, C70–Si82 parted or parting; in the path's end, C70–Si82 parted).", "eV": {"r²SCAN+rVV10": 0.63, "HSE06-D3(BJ)": 0.53, "rev-vdW-DF2": 0.57, "RPBE": 0.72, "ωB97M-V on a cluster": 0.59}, "agreement": "The slab's 3 methods with dispersion span 0.10 eV, or 16% of r²SCAN+rVV10's value.", "zero_point_term_to_add_eV": {"r²SCAN+rVV10": -0.08}}, {"quantity": "largest rise, with further reactions", "definition": "Each method's own largest rise from one state to a later one, between the reactants and the products, among the states that it calculated. In r²SCAN+rVV10 it's from the path's start to the saddle. It isn't that of the equation as written, since other bonds have changed too (in the saddle, C70–Si82 parted or parting).", "eV": {"r²SCAN+rVV10": 2.83, "HSE06-D3(BJ)": 3.22, "rev-vdW-DF2": 2.93, "RPBE": 3.56, "ωB97M-V on a cluster": 3.26}, "agreement": "The slab's 3 methods with dispersion span 0.39 eV, or 14% of r²SCAN+rVV10's value.", "zero_point_term_to_add_eV": {"r²SCAN+rVV10": -0.04}}, {"quantity": "adsorption energy", "definition": "The energy of the path's start less that of the reactants apart. It's negative where the gas binds, before it reacts. Only places near the reacting sites were searched.", "eV": {"r²SCAN+rVV10": -0.11, "HSE06-D3(BJ)": -0.07, "rev-vdW-DF2": -0.08, "RPBE": 0.04, "ωB97M-V on a cluster": -0.07}, "agreement": "The slab's 3 methods with dispersion agree on the sign, and span 0.04 eV, or 36% of r²SCAN+rVV10's value. RPBE, without dispersion, has the opposite sign to r²SCAN+rVV10.", "zero_point_term_to_add_eV": {"r²SCAN+rVV10": 0.02}}, {"quantity": "reaction energy, with further reactions", "definition": "The energy of the path's end less that of the reactants apart. It's negative where the step releases energy. The product is the minimum in which this path ends, and may not be the lowest. It isn't that of the equation as written, since other bonds have changed too (in the path's end, C70–Si82 parted).", "eV": {"r²SCAN+rVV10": 2.09, "HSE06-D3(BJ)": 2.61, "rev-vdW-DF2": 2.28, "RPBE": 2.84, "ωB97M-V on a cluster": 2.6}, "agreement": "The slab's 3 methods with dispersion agree on the sign, and span 0.52 eV, or 25% of r²SCAN+rVV10's value. RPBE, without dispersion, has the same sign as r²SCAN+rVV10.", "zero_point_term_to_add_eV": {"r²SCAN+rVV10": 0.06}}], "notes": ["Where two minima follow each other on the path, the saddle between them wasn't located. They can differ in conformation or in bonding.", "C85–Si82 parted between intermediate 1 and the path's end, along a rough scan that rose by 0.02 eV at most and stayed below the highest saddle.", "No rate is given, since the barrier or the vibrations that were calculated don't support one."], "states": {"about": "All of these are r²SCAN+rVV10's, unless a key names another method. An atom's number is its place in the cell, and a bonded neighbour is any atom within about 1.3 times the sum of the covalent radii, which at a saddle can be a mere contact. Energies count from the surface before the step, with any arriving gas far away. An imaginary wavenumber is from DFT's curvature along a direction that the optimiser's model gave, so its size is roughly a lower limit. Stiff vibrations are the harmonic ones above 1300 cm⁻¹, of the atoms around the reacting bonds alone. A slab's gap and edges are those of the whole thin slab at its k-points, surface states and underside included, so they aren't the material's own. Where a molecule has no bound empty level, its LUMO is a state of its box. The dipole is the whole cell's, and is positive where its positive end is on top. Bader's charges are from VASP's smooth valence density, in basins that critic2 found, and in tests lay up to 0.23 e from those of our DFT code (about 6% of Si's, and 10% of H's). ", "in_order": [{"state": "the surface before the step", "is": "a minimum", "lengths_Å": {"C85–Si82": 1.88}, "bonded_neighbours_Å": {"Si82": "C94 1.88, C85 1.88, C96 1.88, C70 1.90", "C85": "F109 1.42, Si82 1.88, Si73 1.88, Si83 1.88"}, "bader_charges_e": {"Si82": 2.74, "C85": -1.47}, "gap_eV": {"r²SCAN+rVV10": 2.13, "HSE06-D3(BJ)": 2.85}, "band_edges_from_the_vacuum_eV": {"r²SCAN+rVV10": {"highest_filled": -7.76, "lowest_empty": -5.63}, "HSE06-D3(BJ)": {"highest_filled": -8.43, "lowest_empty": -5.58}}, "dipole_e_Å": -1.23}, {"state": "the arriving gas", "is": "a molecule of HF", "lengths_Å": {"H122–F121": 0.92}, "stiff_vibrations_per_cm": [4055], "bonded_neighbours_Å": {"F121": "H122 0.92", "H122": "F121 0.92"}, "bader_charges_e": {"F121": -0.77, "H122": 0.77}, "homo_lumo_gap_eV": {"r²SCAN+rVV10": 9.72, "HSE06-D3(BJ)": 10.73}}, {"state": "the path's start", "is": "a minimum", "energy_eV": -0.11, "lengths_Å": {"C85–H122": 3.28, "Si82–F121": 4.42, "H122–F121": 0.92, "C85–Si82": 1.88}, "stiff_vibrations_per_cm": [4004], "bonded_neighbours_Å": {"Si82": "C96 1.88, C94 1.88, C85 1.88, C70 1.89", "C85": "F109 1.43, Si82 1.88, Si73 1.88, Si83 1.88", "F121": "H122 0.92", "H122": "F121 0.92"}, "bader_charges_e": {"Si82": 2.75, "C85": -1.48, "F121": -0.76, "H122": 0.76, "sum over the atoms from the gas": 0.0}, "gap_eV": {"r²SCAN+rVV10": 2.13, "HSE06-D3(BJ)": 2.85}, "dipole_e_Å": -1.54}, {"state": "the saddle", "is": "a saddle", "energy_eV": 2.72, "lengths_Å": {"C85–H122": 1.23, "Si82–F121": 1.76, "H122–F121": 1.34, "C85–Si82": 2.16}, "angles_deg": {"F121–H122–C85": 148, "Si82–C85–H122": 51, "H122–F121–Si82": 64, "C85–Si82–F121": 77}, "imaginary_wavenumber_per_cm": 799, "stiff_vibrations_per_cm": [1364, 1927], "bonded_neighbours_Å": {"Si82": "H122 1.69, F121 1.76, C94 1.84, C96 1.86, C85 2.16, C70 2.24", "C85": "H122 1.23, F109 1.46, Si73 1.87, Si83 1.90, Si82 2.16", "F121": "Si82 1.76", "H122": "C85 1.23, Si82 1.69"}, "bader_charges_e": {"Si82": 2.7, "C85": -1.29, "F121": -0.76, "H122": 0.34, "sum over the atoms from the gas": -0.41}, "gap_eV": {"r²SCAN+rVV10": 2.25, "HSE06-D3(BJ)": 2.97}, "dipole_e_Å": -1.19}, {"state": "intermediate 1", "is": "a minimum", "energy_eV": 2.16, "lengths_Å": {"C85–H122": 1.13, "Si82–F121": 1.58, "H122–F121": 2.58, "C85–Si82": 2.06}, "other_bonds_since_the_reactants": "Si73–H122 and Si82–H122 formed, and C70–Si82 parted"}, {"state": "the path's end", "is": "a minimum", "energy_eV": 2.09, "lengths_Å": {"C85–H122": 1.15, "Si82–F121": 1.56, "H122–F121": 2.66, "C85–Si82": 2.56}, "stiff_vibrations_per_cm": [1354, 2568], "bonded_neighbours_Å": {"Si82": "F121 1.56, H122 1.67, C94 1.83, C96 1.83", "C85": "H122 1.15, F109 1.38, Si83 1.88, Si73 1.88", "F121": "Si82 1.56", "H122": "C85 1.15, Si82 1.67"}, "bader_charges_e": {"Si82": 2.82, "C85": -0.64, "F121": -0.79, "H122": -0.25, "sum over the atoms from the gas": -1.05}, "gap_eV": {"r²SCAN+rVV10": 2.44, "HSE06-D3(BJ)": 3.15}, "dipole_e_Å": -0.94, "other_bonds_since_the_reactants": "Si82–H122 formed, and C70–Si82 parted"}]}, "structures": {"about": "Positions in Å of the reacting groups and the atoms that hold them, with the vacuum along +z. The minima and saddles are r²SCAN+rVV10's. The slab is periodic in its plane, so two bonded atoms may be printed a cell apart.", "the path's start": "C70 7.10 3.08 13.15; Si73 9.77 4.61 15.05; Si82 7.10 3.07 15.04; Si83 7.10 6.15 15.05; C85 7.99 4.61 15.66; C94 5.33 3.08 15.66; C96 7.99 1.54 15.65; F109 7.99 4.62 17.09; F121 7.25 3.00 19.45; H122 7.49 3.46 18.69", "the saddle": "C70 7.10 3.08 13.33; Si73 9.84 4.64 15.02; Si82 7.01 2.97 15.57; Si83 7.09 6.16 15.03; C85 8.15 4.79 15.81; C94 5.17 3.06 15.71; C96 8.04 1.43 15.69; F109 8.30 5.47 17.09; F121 7.14 3.12 17.32; H122 8.00 3.86 16.60", "the path's end": "C70 7.10 3.07 13.18; Si73 9.83 4.64 15.01; Si82 6.88 2.70 16.37; Si83 7.09 6.21 15.02; C85 8.13 4.86 15.79; C94 5.15 3.04 15.88; C96 8.04 1.37 15.89; F109 8.25 5.04 17.15; F121 7.04 2.98 17.90; H122 7.62 3.89 15.46"}, "notes_on_the_results": {"doubts": ["It ends on a hexagonally stacked bilayer, which is one of this polytype's two sorts of terrace.", "By intermediate 1, C70–Si82 parted too. The equation doesn't show that, and the energies include it."]}, "run_times": ["search for the step's paths with the learned potential PET-MAD and D3(BJ) (122 atoms): 4,893 s on 16 vCPUs (AMD EPYC).", "starts for a second search with the learned potential PET-MAD and D3(BJ) (122 atoms): 128 s on 8 vCPUs (Intel Xeon).", "searches for saddles and their ends with a learned potential, and not DFT (122 atoms): 40 s on one shared H100.", "single points on a second search's paths with the learned potential PET-MAD and D3(BJ) (122 atoms): 30 s on 4 vCPUs (Intel Xeon).", "search for the lowest product with the learned potential PET-MAD and D3(BJ) (122 atoms): 405 s on 16 vCPUs (AMD EPYC).", "first guesses at the step's saddles with the learned potential PET-MAD and D3(BJ) (122 atoms): 243 s on 16 vCPUs (AMD EPYC).", "relaxations with a learned potential, and not DFT (122 atoms): 45 s on one shared H100.", "single points of a molecule or a capped cluster in HSE06-D3(BJ), ωB97M-V, r²SCAN+rVV10, in a triple-zeta basis, in PySCF, 4 runs (34 to 36 atoms): 330 to 463 s each on 16 vCPUs (AMD EPYC, Intel Xeon).", "single points of a molecule or a capped cluster in HSE06-D3(BJ), ωB97M-V, r²SCAN+rVV10, in a triple-zeta basis, in PySCF (2 atoms): 10 s on 8 vCPUs (AMD EPYC)."]}